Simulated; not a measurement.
{"material": "amorphous Hf₅₈Cu₄₂", "nominal_atomic_percent": {"Cu": 42.0, "Hf": 58.0}, "how_its_cells_were_made": "The learned potential PET-MAD-S 1.6 cooled 6 melts of about 100 atoms (starting temperature 2100 to 2500 K) at 17 to 20 K/ps, with its pressure corrected to DFT's, to 45% of their starting temperature, and then to 300 K in a few ps. VASP, in r²SCAN at one k-point, without spin, then relaxed each glass's atoms and volume at 0 K. So fast a quench leaves more disorder than a real glass has, and the composition may really crystallise or unmix.", "cell": "Number 6 of 6. One cell's values scatter about the glass's.", "atoms_in_the_cell": {"Cu": 42, "Hf": 58}, "structure": {"method": "A learned potential's quench, relaxed in r²SCAN by VASP.", "cubic_cell_side_angstrom": 12.109, "positions_angstrom": {"Cu": [[1.72, 8.1, 9.33], [4.08, 7.6, 10.36], [6.52, 6.49, 9.34], [9.73, 7.39, 6.69], [3.97, 7.26, 5.14], [5.97, 10.0, 0.85], [0.69, 3.26, 1.07], [3.75, 9.53, 8.58], [0.54, 5.5, 2.04], [10.99, 0.52, 3.51], [2.03, 3.33, 10.47], [5.95, 4.48, 8.04], [10.54, 4.34, 0.74], [5.82, 11.41, 10.98], [6.07, 12.09, 2.78], [6.17, 8.7, 8.16], [9.33, 11.26, 4.8], [11.88, 2.51, 11.14], [11.56, 11.73, 0.81], [0.53, 11.16, 6.87], [8.45, 0.42, 2.89], [11.74, 7.7, 10.53], [3.88, 2.58, 11.95], [8.45, 3.14, 2.82], [7.11, 1.73, 1.33], [7.19, 3.52, 6.12], [0.26, 4.35, 6.16], [6.97, 4.86, 4.01], [2.1, 6.05, 6.1], [2.44, 9.45, 4.4], [0.27, 8.78, 3.28], [7.24, 4.24, 10.23], [4.42, 5.15, 3.09], [6.81, 6.07, 11.83], [8.56, 7.96, 8.87], [0.84, 11.23, 4.32], [8.23, 3.64, 0.26], [0.48, 9.93, 11.59], [3.67, 2.66, 2.45], [0.01, 4.06, 8.96], [2.26, 5.78, 9.87], [3.38, 2.2, 5.22]], "Hf": [[8.11, 11.52, 0.38], [2.98, 11.91, 6.95], [9.09, 1.79, 4.98], [6.1, 7.25, 3.48], [6.44, 0.09, 5.64], [9.98, 9.46, 11.42], [2.56, 7.13, 2.95], [6.52, 1.77, 10.82], [8.75, 5.14, 8.25], [1.34, 10.76, 9.33], [10.24, 0.02, 7.27], [10.12, 1.76, 1.14], [5.63, 11.43, 8.37], [1.79, 10.5, 1.74], [0.1, 5.24, 11.23], [11.05, 7.38, 1.32], [5.76, 4.13, 1.12], [9.31, 4.97, 5.32], [6.67, 8.78, 10.68], [11.16, 9.46, 5.51], [0.77, 1.47, 8.68], [4.75, 7.23, 0.76], [3.59, 10.1, 11.31], [6.99, 6.8, 6.41], [9.26, 6.35, 11.05], [1.61, 0.69, 11.7], [11.97, 6.49, 4.61], [11.25, 3.6, 3.41], [4.11, 6.82, 7.88], [4.75, 4.72, 5.69], [8.27, 11.06, 9.47], [10.23, 10.26, 2.4], [3.59, 11.99, 4.04], [5.07, 9.49, 5.82], [5.95, 2.44, 3.78], [1.83, 8.75, 6.75], [4.29, 0.32, 1.02], [2.03, 4.13, 4.12], [2.46, 3.95, 7.71], [9.14, 7.76, 4.02], [1.84, 7.67, 12.11], [10.74, 0.05, 10.36], [4.58, 4.65, 10.31], [4.85, 2.1, 7.37], [8.14, 9.78, 6.63], [7.79, 1.82, 8.02], [12.0, 6.51, 7.95], [0.43, 1.56, 5.52], [2.83, 4.84, 0.82], [3.57, 0.87, 9.78], [7.3, 10.05, 3.61], [4.45, 9.54, 2.75], [9.57, 2.92, 10.21], [10.79, 9.4, 8.54], [10.5, 2.95, 7.26], [1.26, 1.34, 2.63], [8.13, 8.31, 1.27], [8.71, 5.55, 2.07]]}}, "density": {"method": "The volume that VASP's r²SCAN gave after the learned potential's quench.", "known_error": "Against 31 measured amorphous metals it was 3% high on average, and its root-mean-square error in a change was 9%.", "g_per_cm3": 12.2}, "resistivity": {"method": "Calculated by the Kubo–Greenwood formula, in r²SCAN without spin, by our plane-wave PAW DFT code, at 500 eV on a shifted 3×3×3 mesh. The formula's delta function is broadened to a half-width of 0.1 eV at 1/e of its height. The conductivity is averaged over the axes. The structure is VASP's relaxed one, with no thermal motion, so the temperature enters only by the Fermi function. Spin–orbit coupling, localisation beyond the cell, and a real sample's impurities, voids and surfaces are left out.", "known_error": "It narrowly missed our bar on 93 measured amorphous metals with under 40% of Mn, Fe and Co. It was about 10% low on average, and the root-mean-square error of the logarithm was 26% (32% among films), against 53% for one constant. By a split made afterwards, the 71 that are based on transition metals give 21% against 28%, with 83% of clearly different pairs in the right order, where our bar is 85%. All ten that measure over 300 µΩ cm came out at 0.4 to 0.7 of that. Only one of the 93 held nitrogen, and none was a boride or phosphide of an early transition metal.", "cautions": ["Some of these results are doubtful; see the notes after them."], "at_300_k_microohm_cm": 192.0, "at_other_broadenings_microohm_cm": {"0.05 eV": 201.0, "0.2 eV": 187.0, "0.4 eV": 181.0}, "notes_on_the_results": {"cautions": ["In this cell, the program found no broadening at which the conductivity is level at 300 K.", "Among the checked alloys that were calculated at 100 to 200 µΩ cm, one constant did as well as this method (22%), so a small difference from another such alloy may not be real."]}}, "density_of_states": {"method": "Our sums over the same levels, in r²SCAN without spin, by our plane-wave PAW DFT code, each broadened by exp(−x²/s²) with s = 0.15 eV, and counting both spins.", "known_error": "It wasn't checked against measurements. A measured Sommerfeld coefficient is larger than the bare one, by the electrons' coupling to vibrations and spins.", "at_the_fermi_level_per_ev_and_atom": 0.76}, "run_times": ["r²SCAN ground state and Kubo–Greenwood sums in our DFT code (100 atoms): 609 s on 16 vCPUs (AMD EPYC)."]}